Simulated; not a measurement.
{"formula": "Ti2IBrCl2", "space_group": "Pmn2_1", "property": "band gap", "method": {"name": "HSE06, without phonons or spin–orbit coupling, but for the values that name the coupling", "program": "dft", "known_error": "In our tests on 44 magnetic insulators of 3d metals, HSE06 missed the measured gap, mostly an edge of absorption, by 0.7 eV on average, and was usually too wide."}, "notes": ["Whether the gap is direct is judged in the zone of the magnetic cell, which is twice as large as the crystal's primitive cell and folds its bands.", "Excitations within a partly filled d shell can absorb light far below this gap.", "That is with the moments along c, and is only an estimate, since a magnet's band edges may be other states in the two methods.", "The remaining notes are on the crystal's structure and ground state.", "r²SCAN+U+rVV10 can choose the wrong magnetic order, or give one to a crystal that really has none."], "caution": "The crystal's structure or ground state is in some doubt; see the notes after the results.", "values": {"band_gap_eV": 2.59, "gap_type": "indirect", "least_direct_gap_eV": 2.7, "band_gap_with_spin_orbit_eV": 2.58, "sizes_of_the_largest_moments_within_atomic_spheres_μB": {"Ti": 1.56}}, "structure": {"cell": {"a": 3.887, "b": 6.658, "c": 13.015}, "sites": [["Ti", "2a", 0, -0.1167, -0.0021], ["Ti", "2a", 0, 0.6121, 0.5], ["I", "2a", 0, 0.9515, 0.639], ["Br", "2a", 0, 0.2813, 0.3785], ["Cl", "2a", 0, 0.219, 0.9003], ["Cl", "2a", 0, 0.5546, 0.0996]], "relaxed_in": "r²SCAN+U+rVV10 (U = 1.4 eV on Ti)", "starting_structure": "a calculated one from the Open Quantum Materials Database"}, "ground_state": {"method": "r²SCAN+U+rVV10", "program": "dft", "energy_above_hull_meV_per_atom": 23, "band_gap_eV": 2.08, "band_gap_with_spin_orbit_eV": 2.07, "magnetic_order": "antiferromagnetic"}, "notes_on_the_results": {"notes": ["The gap with spin–orbit coupling is HSE06's, less the 0.01 eV that the coupling takes from the gap in r²SCAN+U+rVV10 on this structure.", "The remaining notes are on the crystal's structure and ground state.", "The crystal's relaxation moved far from the starting structure.", "In its magnetic order, a distortion strains the crystal by up to 0.2% and shifts atoms by up to 0.02 Å, which is averaged out in the structure that is given."]}, "run_times": {"this_property": ["HSE06 single point with band energies (24 atoms, 12 k-points, bands at 7 k-points, spin-polarised): 4.2 min on 32 vCPUs (Intel Xeon)."]}}